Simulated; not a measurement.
{"formula": "RaF2", "space_group": "Fm-3m", "property": "infrared spectrum", "method": {"name": "r²SCAN, from the harmonic vibrations at Γ and the Born charges", "program": "dft", "known_error": "In our tests of r²SCAN on 200 measured infrared and Raman lines of 41 crystals, half of the frequencies were within 1.6% and nine in ten within 7%, soft ones worst, but no intensity was compared with a measurement."}, "notes": ["By symmetry, the optical modes are T2g, seen in Raman spectra alone; and T1u, seen in infrared spectra alone.", "The lines are at their harmonic, transverse frequencies. Stability away from Γ wasn't calculated. Intensities are areas, averaged over directions and for a mole of the formula as it's written. A relative one has the largest as 100, and is null where symmetry forbids the line. Only the main shares of the kinetic energy are given.", "The values leave out spin–orbit coupling.", "The remaining notes are on the crystal's structure and ground state.", "Nearly all the compounds of Ra from which the hull is built are copies of like elements' compounds, so a missing competing phase is likelier than usual.", "The gap of a halide in r²SCAN is typically 25 to 35% too narrow, by our tests.", "With spin–orbit coupling a gap in r²SCAN is usually too narrow, so it needn't be nearer the real one than the gap without."], "structure": {"cell": {"a": 6.391}, "sites": [["Ra", "4a", 0, 0, 0], ["F", "8c", 0.25, 0.25, 0.25]], "relaxed_in": "r²SCAN", "starting_structure": "a measured one from the Crystallography Open Database"}, "values": {"infrared_active_lines": 1, "strongest_line_cm-1": 170, "its_intensity_km_per_mol": 615, "total_intensity_km_per_mol": 615, "highest_polar_longitudinal_frequency_cm-1": 313, "lines": [{"frequency_cm-1": 170, "symmetry": "T1u", "relative_intensity": 100, "raman_active": false, "kinetic_energy": "F 86%"}, {"frequency_cm-1": 228, "symmetry": "T2g", "relative_intensity": null, "raman_active": true, "kinetic_energy": "F 100%"}]}, "ground_state": {"method": "r²SCAN", "program": "dft", "energy_above_hull_meV_per_atom": 0, "magnetic_order": "none"}, "notes_on_the_results": {"notes": ["The Born charges, as means over directions and each element's atoms, are 2.61 for Ra and −1.31 for F. A flat surface's strongest phonon polariton, at which the permittivity is −1, lies at 278 cm⁻¹."]}, "run_times": {"this_property": ["r²SCAN DFPT Γ-point phonons, permittivity and Born charges with their ground state (3 atoms, 5×5×5 k-mesh): 27 s on 4 vCPUs (Intel Xeon)."]}}